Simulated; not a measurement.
{"formula": "Ba2V3O9", "space_group": "P2_1", "property": "Bader charges", "method": {"name": "r²SCAN+U (U = 1 eV on V), with Bader's analysis of the density", "program": "our DFT code", "known_error": "In our tests on over 100 crystals, our DFT code's and VASP's mean charges of an element differed by 0.01 e in the median, and by about 0.3 e at most, in perchlorates, where our DFT code's match a calculation with all the electrons."}, "notes": ["Sites are numbered by element in the order of the structure's list, and are given only where an element's atoms differ by 0.05 e or more.", "A Bader charge is not an oxidation state: in a salt it's usually smaller, and in an alloy it also counts how the atoms share the space.", "Our own script averages the atoms' charges, and gives any maximum of the density on a bond between two like atoms of a non-metal or metalloid to those atoms.", "The remaining notes are on the crystal's structure and ground state.", "r²SCAN+U can choose the wrong magnetic order, or give one to a crystal that really has none.", "A U can give moments to a compound with one d electron that really has none, as it does the metal SrVO₃, and VO₂, whose ions really pair."], "caution": "The crystal's structure or ground state is in some doubt; see the notes after the results.", "structure": {"cell": {"a": 8.341, "b": 5.884, "c": 9.365, "beta": 114.53}, "sites": [["Ba", "2a", 0.2041, 0, 0.0904], ["Ba", "2a", 0.2041, 0.5313, 0.7327], ["V", "2a", 0.0832, 0.5011, 0.309], ["V", "2a", 0.486, 0.506, 0.1828], ["V", "2a", 0.4772, 0.2287, 0.4909], ["O", "2a", 0.0093, 0.7383, 0.2004], ["O", "2a", 0.0178, 0.2816, 0.1811], ["O", "2a", 0.0169, 0.9645, 0.5716], ["O", "2a", 0.2767, 0.5127, 0.049], ["O", "2a", 0.3223, 0.5054, 0.4252], ["O", "2a", 0.3397, 0.0112, 0.4253], ["O", "2a", 0.3792, 0.99, 0.9078], ["O", "2a", 0.4821, 0.7604, 0.702], ["O", "2a", 0.474, 0.2535, 0.7019]], "relaxed_in": "r²SCAN+U (U = 1 eV on V)", "starting_structure": "a measured one from the Crystallography Open Database"}, "values": {"mean_charges_e": {"Ba": 1.68, "V": 2.23, "O": -1.12}, "charges_of_unlike_sites_e": {"V1": 2.25, "V2": 2.25, "V3": 2.18, "O1": -1.11, "O2": -1.12, "O3": -1.05, "O4": -1.08, "O5": -1.23, "O6": -1.0, "O7": -1.09, "O8": -1.18, "O9": -1.18}, "mean_basin_volumes_Å3": {"Ba": 23.9, "V": 7.4, "O": 15.5}}, "ground_state": {"method": "r²SCAN+U", "program": "our DFT code", "energy_above_hull_meV_per_atom": 0, "magnetic_order": "antiferromagnetic"}, "notes_on_the_results": {"notes": ["The remaining notes are on the crystal's structure and ground state.", "In rougher runs, whose k-points may differ, another magnetic order has nearly the lowest one's energy, and a gap in r²SCAN+U that is about 0.4 eV narrower."]}, "run_times": {"this_property": ["Our DFT code, r²SCAN+U single point with Bader charges (28 atoms, 96 k-points, spin-polarised): 1.9 min on 16 vCPUs (AMD EPYC)."]}}